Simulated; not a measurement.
{"formula": "Ca3Cu2Zn2As4", "space_group": "P-3m1", "property": "point defect", "of": {"defect": "Li on Zn's site"}, "method": {"name": "HSE06 supercell at one k-point, with the atoms held where r²SCAN left them after a search in PBEsol, and corrected for its size", "program": "VASP 6.6.1, with our DFT code for the band gap and the permittivities, and pydefect 0.10.1 for the correction"}, "notes": ["Charges from +1 to −1 were calculated, in a supercell of 77 atoms whose images lie 11.0 Å apart. There, at one mean-value k-point, away from Γ, VASP relaxed eight defect structures with PBEsol, and then, with r²SCAN, the best at each charge that the defect held. A relaxation stops, often at its first step in the second functional, once it is predicted to gain under 4 meV more in the first or 8 meV in the second, and that gain is counted. One that runs out of steps may have up to 50 meV left. The size correction (after Kumagai and Oba) uses a static permittivity of 17 to 21 by axis, from our DFT code's perturbation theory with r²SCAN. That functional gives this crystal a direct gap of only 0.21 eV, so the permittivity is a rough one, from a coarse k-mesh that avoids the points of high symmetry.", "Only the nearest neighbours are listed, so longer bonds may be left out.", "A shallow level's depth isn't the hybrid's own, since the model takes its mass and permittivity from the study in r²SCAN."], "caution": "Some of these results are doubtful; see the notes after them.", "values": {"host_band_gap_eV": 0.67, "stable_charges": [0, -1], "transition_levels": [{"charges": "0/-1", "above_valence_band_eV": 0.0, "below_conduction_band_eV": 0.67, "kind": "shallow acceptor"}]}, "structure": {"cell": {"a": 4.155, "c": 14.911}, "sites": [["Ca", "1a", 0, 0, 0], ["Ca", "2c", 0, 0, 0.2661], ["Cu", "2d", "1/3", "2/3", 0.1347], ["Zn", "2d", "1/3", "2/3", 0.5616], ["As", "2d", "1/3", "2/3", 0.3876], ["As", "2d", "1/3", "2/3", 0.8669]], "relaxed_in": "r²SCAN", "starting_structure": "a calculated one from the Open Quantum Materials Database"}, "ground_state": {"method": "r²SCAN", "program": "our DFT code", "energy_above_hull_meV_per_atom": 0, "magnetic_order": "none"}, "notes_on_the_results": {"notes": ["VASP then ran HSE06 on two of the defect's structures and on the perfect cell, with the atoms held. Those are the states that were stable in r²SCAN or might become so, and the hybrid hasn't tested any other charge. The valence-band top is the perfect cell's highest level, moved by r²SCAN's step from its k-point to the true top, and the gap of 0.7 eV is HSE06's by our DFT code.", "As the Fermi level rises through the gap, the defect's charge goes from 0 to −1. (0/−1) is shallow: no deeper state of its hole was found, and a hydrogen-like model with a calculated band mass of 0.25 free-electron masses binds it by under 0.01 eV. No positive state was found to be stable in the gap.", "Counting from the valence-band top, the study from r²SCAN's energies, in the same gap, has (0/−1) shallow, under 0.01 eV from the valence-band top by a hydrogen-like model.", "At a charge of −1, it has 4 As at 2.55 to 2.59 Å and 3 Zn at 2.91 Å, where Zn had 4 As at 2.52 to 2.59 Å and 3 Zn at 3.02 Å.", "In HSE06 some of the charge is in a band at a charge of 0, so that state is left out.", "These further numbers aren't settled. A state at a charge of 0 isn't counted, since some of the charge is in a band. If it is counted, then by HSE06's own states, at 0 and −1, (0/−1) lies 0.31 eV inside the valence band. The energy of so spread a hole depends on the cell. At its one k-point, the perfect crystal's highest filled level lies 0.50 eV below the valence-band top, and the hole gains up to 0.08 eV by exchange with itself.", "The remaining notes are on the crystal's structure and ground state.", "In r²SCAN, a gap as narrow as this crystal's is often half the real one, or less."], "on_the_method": {"known_error": "Only two deep acceptors' levels were checked, which were 0.06 and 0.13 eV deeper than measured."}}, "run_times": {"this_property": ["Our DFT code, r²SCAN single point (11 atoms, 72 k-points): 8 s on 4 vCPUs (AMD EPYC).", "Our DFT code, HSE06 single point with band energies, 3 runs (11 atoms, 98 k-points): from 69 s (bands at 1 k-point) to 2.2 min (bands at 4 k-points) on 16 vCPUs (AMD EPYC), summing to 4.7 min.", "Our DFT code, r²SCAN single point with band energies (11 atoms, 98 k-points, bands at 4 k-points): 7 s on 4 vCPUs (AMD EPYC).", "Our DFT code, r²SCAN DFPT permittivity and Born charges with their ground state (11 atoms, 54 k-points): 3.0 min on 16 vCPUs (AMD EPYC).", "Our DFT code, r²SCAN DFPT Γ-point phonons with their ground state (11 atoms, 54 k-points): 8.1 min on 16 vCPUs (AMD EPYC).", "pydefect, finite-size charge corrections, 8 runs: 2 to 3 s each on 4 vCPUs (AMD EPYC), summing to 19 s.", "Its runs, timed or not, include those on the perfect crystal, and the semilocal search for the defect's structures."]}}